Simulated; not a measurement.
{"material": "amorphous Zr₅₉Hf₃₅Ti₆ oxide", "family": "amorphous high-κ oxides", "design": {"base": "Zr", "second": "Ti", "second_percent": 6, "third": "Hf", "third_percent": 35, "fourth": null, "fourth_percent": 0, "nitrogen": 0}, "nominal_atomic_percent": {"Hf": 11.67, "O": 66.67, "Ti": 2.0, "Zr": 19.67}, "method": "One cell of this glass, which learned potentials quenched from the melt and DFT then relaxed. One cell's values scatter about the glass's. Springs kept the hot anions from pairing. So fast a quench leaves more disorder than a real glass has, and the composition may really crystallise or unmix. VASP then calculated the cells in r²SCAN+rVV10 at one k-point, without spin. A cell counts as relaxed if no force is over 0.15 eV/Å. A learned potential proposes how the ions follow a strain or a field, and directions in which it slides are pinned. That can leave one cell's modulus a fifth too high. The moduli are Voigt's averages, an upper bound. Neighbours are counted within 1.32 times the cation's usual distance to its three nearest anions, and their means are over the cations. The mean bond length averages each kind of bond's median. The formation energy is from the elements' crystals and molecules, whose runs had their own cutoff and k-meshes, with no correction. The electrons' responses are plain r²SCAN's. The spectrum is of independent electrons on a finer mesh, with the empty bands raised by HSE06's shift. Tauc's line is fitted where α is 30,000 to 200,000 per cm, and no gap is given where it ends well below the cells' lowest transitions. The index is at 633 nm, from ε∞ in a finite field, with that spectrum's dispersion.", "check_against_measurements": {"summary": "Against measurements on dense films and bulk glasses of oxides and oxynitrides, this method's mean error, and its root-mean-square error in a change, were: density 1% low and 5% (45 cases); Young's modulus 18% low and 21% (29 cases); index 1% high and 3% (34 cases); dielectric constant κ 3% low and 37% (76 cases); Tauc gap 13% low and 23% (31 cases, and 1 with no value). Over amorphous materials of all sorts, they were 1% high and 2% for 50 bond lengths, and 1% high and 13% for 53 coordination numbers. No formation energy or thermal conductivity was compared.", "properties": {"density": {"bar": "met", "least_change_taken_as_resolved": "12%"}, "Young's modulus": {"bar": "missed, with an error in a change of 21% (23% among films), against a bar of 11% and 64% for predicting no change", "least_change_taken_as_resolved": "26%"}, "refractive index": {"bar": "missed, with an error in a change of 4.1% among films, against a bar of 3.5% and 19% for predicting no change", "least_change_taken_as_resolved": "7%"}, "dielectric constant κ": {"bar": "missed, with an error in a change of 37% (45% among films), against a bar of 15% and 90% for predicting no change", "least_change_taken_as_resolved": "57%"}, "Tauc gap": {"bar": "missed, with an error in a change of 23%, against a bar of 9% and 39% for predicting no change", "least_change_taken_as_resolved": "26%"}, "mean bond length": {"bar": "missed, with an error in a change of 2.7% among films, against a bar of 2% and 22% for predicting no change", "least_change_taken_as_resolved": "4%"}, "mean coordination number": {"bar": "missed, with an error in a change of 13% (15% among films), against a bar of 10% and 69% for predicting no change", "least_change_taken_as_resolved": "17%"}}}, "known_limit": "In the comparison with measurements, five of nine films with much La or Zr had a calculated κ of 1.6 to 1.8 times the measured one, though two of LaLuO₃ had a third too little. So a rise in κ that comes from adding either may not be real.", "atoms_in_the_cell": {"Hf": 12, "O": 68, "Ti": 2, "Zr": 20}, "density_g_per_cm3": 6.807, "youngs_modulus_gpa": 130.329, "mean_coordination": 6.471, "mean_bond_length_angstrom": 2.108, "formation_energy_ev_per_atom": -3.651, "static_dielectric_constant": 22.868, "refractive_index": 2.174, "tauc_gap_ev": 4.674, "bulk_modulus_gpa": 127.766, "shear_modulus_gpa": 48.996, "electronic_dielectric_constant": 4.567, "hse06_gap_between_levels_at_gamma_ev": 4.619, "failures": [], "structure_from_the_learned_potential": {"cubic_cell_side_angstrom": 10.799, "positions_angstrom": {"Hf": [[8.903, 6.005, 10.155], [1.953, 3.882, 6.814], [5.597, 0.276, 0.169], [3.819, 1.416, 6.105], [9.629, 9.937, 4.345], [2.36, 10.346, 2.902], [7.98, 2.763, 10.378], [0.097, 0.355, 0.514], [7.522, 7.348, 4.284], [6.931, 4.801, 7.258], [1.1, 7.821, 5.55], [5.703, 8.043, 9.469]], "O": [[10.793, 9.43, 6.048], [4.43, 0.884, 1.791], [10.575, 0.869, 4.898], [7.372, 6.479, 6.201], [8.023, 0.644, 6.988], [8.822, 8.448, 3.097], [10.338, 6.636, 6.116], [0.068, 3.866, 2.856], [6.818, 9.449, 10.351], [0.907, 9.142, 3.64], [1.815, 7.409, 10.576], [6.195, 7.276, 2.802], [8.672, 2.868, 4.122], [4.236, 5.667, 2.617], [4.179, 2.01, 10.324], [8.291, 3.303, 6.711], [3.126, 3.238, 5.226], [10.525, 5.912, 0.843], [3.888, 3.137, 2.666], [6.296, 4.232, 2.925], [5.612, 0.626, 6.03], [1.983, 10.14, 0.813], [0.795, 10.486, 9.275], [6.648, 10.258, 1.894], [5.041, 5.452, 7.767], [1.387, 1.272, 2.365], [1.135, 2.109, 10.742], [2.559, 7.355, 2.131], [4.305, 9.814, 10.013], [5.956, 1.86, 3.769], [9.721, 0.066, 2.436], [5.072, 6.96, 0.276], [3.542, 2.841, 7.705], [6.766, 1.951, 0.948], [4.113, 9.35, 2.711], [9.681, 4.019, 9.938], [0.777, 2.113, 7.389], [8.466, 8.636, 5.62], [9.648, 2.237, 1.089], [4.978, 4.388, 0.483], [0.817, 4.595, 8.38], [9.041, 10.665, 10.567], [3.104, 8.036, 5.205], [7.955, 7.214, 0.744], [2.134, 4.221, 1.078], [3.458, 0.452, 4.355], [5.957, 3.587, 5.786], [5.58, 8.551, 7.431], [6.736, 1.071, 9.415], [9.209, 1.796, 8.953], [10.25, 7.105, 9.038], [5.877, 8.879, 4.717], [7.768, 4.616, 0.51], [8.453, 5.726, 3.734], [4.844, 6.139, 5.081], [7.297, 6.836, 9.007], [3.045, 5.164, 9.575], [1.563, 8.286, 7.67], [0.587, 6.584, 3.803], [2.695, 0.089, 7.045], [7.702, 0.041, 4.512], [8.187, 9.229, 8.072], [3.66, 7.626, 8.797], [0.141, 3.968, 5.87], [8.836, 5.277, 8.028], [6.633, 3.698, 9.02], [10.417, 8.939, 0.91], [2.351, 5.929, 6.729]], "Ti": [[8.192, 0.15, 8.885], [5.627, 2.707, 2.165]], "Zr": [[8.911, 7.35, 7.394], [9.954, 3.421, 7.864], [5.56, 10.62, 3.565], [8.317, 9.197, 1.162], [2.423, 9.217, 9.722], [0.147, 3.834, 0.774], [4.228, 7.498, 3.509], [4.555, 3.81, 9.266], [4.654, 4.291, 4.287], [6.363, 5.751, 1.434], [4.158, 7.112, 6.834], [3.3, 5.898, 0.715], [10.161, 1.946, 3.252], [10.173, 5.076, 4.376], [1.487, 6.486, 8.692], [0.787, 0.125, 7.273], [7.402, 2.016, 5.417], [0.569, 7.5, 1.864], [2.865, 2.252, 1.068], [6.916, 9.785, 6.39]]}}, "structure_relaxed_by_dft": {"cubic_cell_side_angstrom": 10.791, "positions_angstrom": {"Hf": [[8.902, 5.992, 10.148], [1.967, 3.879, 6.826], [5.59, 0.267, 0.172], [3.801, 1.405, 6.11], [9.608, 9.929, 4.345], [2.363, 10.328, 2.891], [8.001, 2.734, 10.387], [0.078, 0.352, 0.503], [7.506, 7.342, 4.292], [6.936, 4.784, 7.26], [1.096, 7.799, 5.544], [5.685, 8.035, 9.461]], "O": [[10.775, 9.407, 6.04], [4.409, 0.869, 1.795], [10.557, 0.87, 4.925], [7.383, 6.453, 6.193], [7.998, 0.657, 6.978], [8.81, 8.442, 3.098], [10.319, 6.622, 6.1], [0.079, 3.87, 2.854], [6.797, 9.422, 10.364], [0.893, 9.133, 3.627], [1.82, 7.414, 10.574], [6.19, 7.272, 2.797], [8.689, 2.877, 4.114], [4.219, 5.661, 2.617], [4.192, 2.002, 10.327], [8.305, 3.31, 6.685], [3.122, 3.231, 5.23], [10.523, 5.913, 0.833], [3.875, 3.131, 2.666], [6.291, 4.239, 2.927], [5.596, 0.627, 6.006], [1.978, 10.142, 0.805], [0.758, 10.475, 9.261], [6.642, 10.264, 1.908], [5.048, 5.449, 7.767], [1.386, 1.268, 2.374], [1.133, 2.097, 10.735], [2.553, 7.367, 2.136], [4.305, 9.807, 9.985], [5.959, 1.882, 3.744], [9.708, 0.075, 2.447], [5.071, 6.939, 0.266], [3.556, 2.831, 7.705], [6.744, 1.94, 0.936], [4.116, 9.344, 2.71], [9.679, 4.006, 9.929], [0.806, 2.122, 7.384], [8.446, 8.638, 5.621], [9.642, 2.237, 1.089], [4.997, 4.366, 0.499], [0.83, 4.592, 8.391], [8.996, 10.689, 10.582], [3.099, 8.024, 5.204], [7.954, 7.193, 0.747], [2.148, 4.213, 1.063], [3.449, 0.458, 4.35], [5.948, 3.583, 5.785], [5.585, 8.534, 7.423], [6.732, 1.055, 9.402], [9.231, 1.787, 8.933], [10.241, 7.1, 9.031], [5.869, 8.867, 4.716], [7.769, 4.592, 0.505], [8.443, 5.738, 3.692], [4.864, 6.139, 5.069], [7.302, 6.842, 8.995], [3.064, 5.168, 9.565], [1.539, 8.276, 7.663], [0.584, 6.567, 3.798], [2.676, 0.074, 7.046], [7.685, 0.045, 4.512], [8.18, 9.23, 8.071], [3.642, 7.628, 8.782], [0.159, 3.974, 5.876], [8.832, 5.271, 8.032], [6.643, 3.672, 9.014], [10.395, 8.949, 0.892], [2.342, 5.931, 6.722]], "Ti": [[8.194, 0.155, 8.867], [5.617, 2.734, 2.136]], "Zr": [[8.902, 7.347, 7.398], [9.96, 3.43, 7.85], [5.548, 10.634, 3.573], [8.292, 9.189, 1.166], [2.414, 9.221, 9.696], [0.159, 3.841, 0.774], [4.23, 7.501, 3.512], [4.571, 3.805, 9.27], [4.644, 4.284, 4.278], [6.379, 5.749, 1.437], [4.167, 7.096, 6.824], [3.296, 5.901, 0.72], [10.184, 1.942, 3.254], [10.146, 5.067, 4.381], [1.488, 6.484, 8.695], [0.756, 0.132, 7.261], [7.397, 2.028, 5.398], [0.564, 7.511, 1.866], [2.859, 2.231, 1.072], [6.898, 9.784, 6.384]]}}, "run_times": ["melt and quench on the learned potential PET-MAD-S 1.6 (with VASP's single points, to correct its pressure), 6 runs (99 to 102 atoms): 6,862 to 10,699 s each on 4 vCPUs (AMD EPYC).", "r²SCAN+rVV10 relaxation in VASP, 6 runs (99 to 102 atoms): 423 to 1,552 s each on 16 vCPUs (AMD EPYC, Intel Xeon).", "r²SCAN response to a field in VASP, 4 runs (102 atoms): 954 to 4,270 s each on 16 vCPUs (AMD EPYC, Intel Xeon).", "r²SCAN+rVV10 force constants in VASP, 4 runs (102 atoms): 329 to 963 s each on 16 vCPUs (AMD EPYC, Intel Xeon).", "r²SCAN+rVV10 elastic constants in VASP, 6 runs (99 to 102 atoms): 505 to 2,204 s each on 16 vCPUs (AMD EPYC).", "HSE06 levels in VASP, 4 runs (102 atoms): 209 to 333 s each on 16 vCPUs (AMD EPYC, Intel Xeon).", "r²SCAN optical spectrum in VASP, 4 runs (102 atoms): 665 to 1,056 s each on 16 vCPUs (AMD EPYC, Intel Xeon)."]}